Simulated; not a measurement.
{"formula": "C9H18N2O3S", "space_group": "P-1", "property": "effective masses", "method": {"name": "r²SCAN+rVV10 without spin–orbit coupling or phonons, as the bare bands' conductivity masses, averaged over each edge's carriers at 300 K", "program": "The DFT code and BoltzTraP2 26.3.1"}, "notes": ["A carrier's mass is the harmonic mean over directions.", "The distance to the next band is the least at one k-point, among the states within 0.1 eV of the edge.", "A density-of-states mass gives the effective density of states at 300 K, and can lie under the conductivity mass where a band isn't parabolic.", "Values are capped at 50 mₑ. A heavier mass is only rough, and the interpolation's noise can make it far too light.", "Coordinates of k are in the reciprocal axes of the conventional cell.", "The remaining notes are on the crystal's structure and ground state.", "In a crystal of molecules, the gap in r²SCAN+rVV10 was typically 35 to 45% narrower than by G₀W₀ in our tests."], "caution": "The crystal's structure or ground state is in some doubt; see the notes after the results.", "values": {"electron_mass_mₑ": 3.3, "electron_masses_by_direction_mₑ": {"at 7° from b": 1.9, "at 13° from the normal to the bc plane": 3.7, "at 3° from the normal to the ab plane": 9.5}, "electron_density_of_states_mass_mₑ": 3.2, "effective_density_of_conduction_states_at_300_K_per_cm3": 1.4e+20, "conduction_bottom_at": "Γ", "distance_to_the_next_conduction_band_eV": 0.17, "hole_mass_mₑ": 37, "hole_masses_by_direction_mₑ": {"at 2° from a": 15, "at 14° from c": "over 50", "at 11° from the normal to the ac plane": "over 50"}, "hole_density_of_states_mass_mₑ": 19, "effective_density_of_valence_states_at_300_K_per_cm3": 2.1e+21, "valence_top_at": "zone-boundary point k = (0, 0.5, −0.5)", "distance_to_the_next_valence_band_eV": 0.0}, "structure": {"cell": {"a": 8.131, "b": 8.265, "c": 9.445, "alpha": 104.06, "beta": 97.82, "gamma": 110.44}, "sites": [["C", "2i", 0.0176, 0.1366, 0.1969], ["C", "2i", 0.0776, 0.2214, 0.3676], ["C", "2i", 0.142, 0.6062, 0.8507], ["C", "2i", 0.1833, 0.9238, 0.8682], ["C", "2i", 0.2804, 0.2807, 0.424], ["C", "2i", 0.1836, 0.3219, 0.838], ["C", "2i", 0.2821, 0.7584, 0.4303], ["C", "2i", 0.4084, 0.7803, 0.8307], ["C", "2i", 0.4106, 0.6147, 0.8257], ["H", "2i", -0.0411, 0.6615, 0.5984], ["H", "2i", -0.0029, 0.8774, 0.5807], ["H", "2i", 0.05, 0.017, 0.1657], ["H", "2i", 0.0036, 0.5575, 0.8618], ["H", "2i", 0.0969, 0.2317, 0.1445], ["H", "2i", 0.0424, 0.2742, 0.8433], ["H", "2i", 0.1349, 0.696, 0.4059], ["H", "2i", 0.2189, 0.9911, 0.9894], ["H", "2i", 0.3248, 0.3356, 0.5463], ["H", "2i", 0.2657, 0.0156, 0.8156], ["H", "2i", 0.3189, 0.1656, 0.3894], ["H", "2i", 0.267, 0.3177, 0.9363], ["H", "2i", 0.2007, 0.2391, 0.7368], ["H", "2i", 0.3321, 0.8997, 0.501], ["H", "2i", 0.354, 0.3853, 0.3774], ["H", "2i", 0.3399, 0.6827, 0.4861], ["H", "2i", 0.4861, 0.4386, 0.1852], ["H", "2i", 0.5092, 0.902, 0.8223], ["O", "2i", 0.2598, 0.8467, 0.1846], ["O", "2i", 0.2761, 0.5542, 0.1721], ["O", "2i", 0.4563, 0.1643, 0.7052], ["N", "2i", 0.2396, 0.771, 0.8456], ["N", "2i", 0.2427, 0.5089, 0.8369], ["S", "2i", 0.3464, 0.7489, 0.2571]], "relaxed_in": "r²SCAN+rVV10", "starting_structure": "a measured one from the Crystallography Open Database"}, "ground_state": {"method": "r²SCAN+rVV10", "program": "dft", "energy_above_hull_meV_per_atom": 144, "magnetic_order": "none"}, "notes_on_the_results": {"notes": ["Holes, whose edge lies at the zone-boundary point k = (0, 0.5, −0.5): 14.9 mₑ at 2° from a, 120 at 14° from c and 200 at 11° from the normal to the ac plane, with a harmonic mean of 37.2. Their density-of-states mass, with all bands and valleys, is 19.0 mₑ. At the edge's own wavevector, the next band lies 0.04 eV lower. Among the states within 0.1 eV of the edge, that vertical distance falls to zero.", "The remaining notes are on the crystal's structure and ground state.", "The crystal's relaxation moved far from the starting structure.", "Its volume ends 7% smaller and its cell's c ends 8% shorter than in the measured structure from which it began. The calculation leaves out thermal and zero-point expansion."], "on_the_method": {"known_error": "We have no test on crystals of molecules or on bands as narrow as its electrons' and holes', whose masses depend strongly on the functional, and whose real carriers often hop as small polarons."}}, "run_times": {"this_property": ["r²SCAN+rVV10 single point with band energies, 6 runs (66 atoms, 3×3×3 k-mesh): from 9 s (bands at 1 k-point) to 51 s (bands at 320 k-points) on 16 vCPUs (AMD EPYC), summing to 2.8 min.", "BoltzTraP2, band interpolation and Boltzmann transport (66 atoms, 5 bands, 322 irreducible k-points): 4 s on 4 vCPUs (AMD EPYC).", "Together these used 45 vCPU-minutes."]}}